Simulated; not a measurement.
{"title": "Selective deposition: MoCl₅ [molybdenum pentachloride] on a layer of the inhibitor SiMe₂(tBu)(NMe₂) [(tert-butyl)(dimethylamino)dimethylsilane] on amorphous SiO₂ with 4.1 OH per nm²", "layer": {"each_molecule_binds_by": "SiMe₂(tBu)(NMe₂) + H* → SiC₆H₁₅* + C₂H₇N", "molecules_in_the_full_cell": 3, "molecules_per_nm2": 2.1, "note": "The layer is taken as given here, whether or not it would form and last at a process's temperature."}, "notation": "A star marks what is bound to the surface, and an inhibitor's group is written as its formula in square brackets.", "series": [{"series": "Selective deposition: MoCl₅ [molybdenum pentachloride] on a layer of SiMe₂(tBu)(NMe₂) [(tert-butyl)(dimethylamino)dimethylsilane] on each surface", "what_changes": "the surface"}, {"series": "Selective deposition: each precursor on a layer of SiMe₂(tBu)(NMe₂) [(tert-butyl)(dimethylamino)dimethylsilane] on amorphous SiO₂ with 4.1 OH per nm²", "what_changes": "the precursor"}, {"series": "Selective deposition: MoCl₅ [molybdenum pentachloride] on a layer of each inhibitor on amorphous SiO₂ with 4.1 OH per nm²", "what_changes": "the inhibitor"}], "method": {"slab": "The slab was cut from a glass that the learned potential PET-MAD-S 1.6 quenched from the melt, and that r²SCAN+rVV10 relaxed to zero stress. Its lower part is held, and the cut bonds there are capped with H or OH. That potential chose which silanols to condense, and annealed the top, and r²SCAN+rVV10 then chose among several forms. Learned potentials proposed the layer's packing. For this record DFT relaxed all but the 34 held atoms of the slab's 164 (Si₃₂C₁₈H₅₄O₆₀), in a periodic cell of 12.05 by 12.04 Å at 91° (1.45 nm²) that is 30 Å high. Those atoms and that height are the full layer's.", "dft": "Plane-wave PAW DFT, with a cutoff of 540 eV (around which the plane waves fade out), the Γ point alone, Gaussian smearing of 0.01 eV and a dipole correction. Each gas is one molecule in a box, at the same cutoff. Structures were converged on r²SCAN+rVV10's own forces, to 0.05 eV/Å, or at worst 0.1, unless a doubt says otherwise, by our optimiser, in which a learned potential only chooses the next point. Each energy is then a single point with a search for lower electronic states, magnetic ones included. The values in HSE06-D3(BJ), optB88-vdW and rev-vdW-DF2 are such single points on r²SCAN+rVV10's structures, and not those methods' own minima or saddles. The values on a finer k-mesh are single points on the same structures.", "search": "The structures were proposed by the potential PET-MAD (PET-MAD-S 1.6, learned from r²SCAN without spin), with D3(BJ) added. For binding, the whole precursor was dropped on the layer from up to 32 starts, and the lowest were briefly annealed with the layer. A reaction's own start counts as bound too, unless the potential's way in to it has a hump that would hinder it. A lower start behind such a hump is noted, or listed as a reaction if it binds by over 1.8 eV. Each search's energies count from the lowest, in DFT, of a few forms of the layer alone, among them any lower one that it had itself made. These reactions were searched, unless a note says otherwise: the sort that is fastest on the clean face and up to two others, at the roomiest places that the layer leaves, and the likeliest of a few sorts of attack on the inhibitor. For each, the precursor was lowered into the layer from up to 32 starts, held with its bonds half made, and annealed. The lowest structures were climbed to saddles, or scanned along those bonds. Where the top was low, the precursor was also drawn back out by stages, to look for a higher point on its way in. DFT then converged the best path's top and its products, but didn't follow the path between them. A saddle has a negative curvature in DFT along the reacting bonds, and may have soft unstable motions besides. Where none was reached, the top is a structure that springs held, without the springs' energy, which can lie above or below the true saddle. Where the way in has a top too, the values are for the one whose free energy at 500 K is estimated to be higher, and each rate takes whichever is higher by its own method and temperature. A second learned potential also annealed some of the best structures, and its structure is used where DFT found that clearly lower. A lower pose or path, or another reaction altogether, may exist.", "states": "All of these are r²SCAN+rVV10's, unless a key names another method. An atom's number is its place in the cell, and a bonded neighbour is any atom within about 1.3 times the sum of the covalent radii, which at a saddle can be a mere contact. Energies count from the surface before the step, with any arriving gas far away. Atoms' moments are Hirshfeld's. A slab's gap and edges are those of the whole thin slab at its k-points, surface states and underside included, so they aren't the material's own. The dipole is the whole cell's, and is positive where its positive end is on top. The room above a site is the mean distance to the inhibitors' nearest heavy atom from points 1.5, 3 and 4.5 Å above it, each counted up to 6 Å. Positions are those of the precursor and the atoms that hold it, with the vacuum along +z.", "rates": "Rates are by transition-state theory, from each named method's energies on r²SCAN+rVV10's structures, with a value for each temperature. The spread is the range of the methods' logarithms. rev-vdW-DF2 and optB88-vdW are close kin, so their agreement shows little. Gases are ideal, with their translation, rigid rotation, symmetry number and spin. Calculated vibrations are r²SCAN+rVV10's harmonic ones, of the whole molecule and of the surface's light atoms that it engages. A small imaginary one counts as real, and any under 50 cm⁻¹ is raised to that. Vibrations from the clean face are r²SCAN+rVV10's harmonic ones for the same sort of state without the inhibitor, so they leave out any entropy that crowding takes. Estimated vibrations come from a rule of ours, which turns a gas's rigid motions into soft vibrations and is fitted to calculated ones, so their prefactors are only typical ones. On 919 calculated states, most of them outside that fit, it misses the free energy's thermal part by 12% on average (about 13-fold in a rate at 280 °C), and by far more with bulky ligands, so it's shifted to match a like calculated state where there is one. Every site is taken to cover 0.2 nm², to match the calculated one, to ignore its neighbours and to trap each molecule that strikes it while it's empty. Desorption follows from that by detailed balance. “At once” marks a constant over kT/h, about 10¹³ s⁻¹, where this theory fails and no spread is given. A reaction's rate is how fast an unreacted site is converted for good, if that were its only reaction. A product can fall back until its by-product leaves, or until a further step uses it up, which is assumed to take a second. Only the time that a site spends unreacted is counted, so a rate can exceed that step's. The rate includes the wait for a molecule, so it can't exceed the collisions, and methods that all reach that limit may still differ on the barrier. Tunnelling, other conformers and a weakly bound molecule's free gliding are left out, so the spread isn't the whole error. These are single steps on an ideal face, and not rates of growth."}, "known_errors": ["This method's transition states missed our check against measurements: r²SCAN+rVV10 put 18 of 19, mostly of small molecules on silicon and metals, lower against the gas than experiments do, and was off by 0.38 eV on average (76% of their mean size, or 3.7 decades in a rate at 250 °C), and rev-vdW-DF2 by 0.30 eV (59%). A second check judged r²SCAN+rVV10's mean errors by pass marks that we fixed beforehand. Its measurements are mostly of small molecules, and its desorptions mostly of weakly bound ones, near 200 K. The 55 free-energy barriers to desorption from metals were 22% off, mostly too high, which passes, but is no better than guessing one value for all (rev-vdW-DF2 was 30% off, mostly too low, and misses). Without Au and Ag r²SCAN+rVV10's error is 32%, which would miss. The 31 on bare oxides and graphite were 18% off, which passes (rev-vdW-DF2 was 29% off, and misses). The 20 prefactors of desorption were 1.5 decades off, mostly too high, which only just passes, but is no better than guessing one value for all. The 16 free-energy barriers to a first reaction on metals were 26% off, mostly too low, which misses (rev-vdW-DF2 was 26% off, mostly too low, and misses). The 14 free-energy barriers to a layer's decomposition on metals were 51% off, mostly too high, which misses, and is no better than guessing one value for all (rev-vdW-DF2 was 50% off, and misses). The worst was four times too high, in a perfect layer that left its fragments no free site, and 3 more layers gave no value. The 10 chances that a precursor reacts at a collision were 4.2 decades off, too high in 8, which misses, and is no better than guessing one value for all (rev-vdW-DF2 was 4.0 decades off, too high in 8, and misses). About half of those references are our estimates from the dose that saturates a face, whereas the calculation is for its best site. The 12 chances that H₂ or CH₄ reacts at a collision with a metal were 1.6 decades off, too high in 12, which passes (rev-vdW-DF2 was 1.0 decades off, too high in 10, and passes). The 43 full layers' densities were 27% off, which misses. On metals the outcome was right for 42 of 43 molecules that react on heating, and 18 of 27 that leave whole, which misses. Another 5 of its slowest cases hadn't ended. No rate was checked for a precursor of Mo, Ru or Hf, on a native oxide, or for any precursor on a layer.", "The layer is one packing in a small periodic cell, on an ideal slab, and a missing molecule repeats in every cell. A real layer has a range of gaps, and boundaries and dirt, and can spread aside to make room. A co-reactant can also change it, as by hydrolysing a silane's remaining ligands. So these numbers don't say whether a real film grows. No barrier in a layer has been checked against a measurement.", "Forty cases on layers were searched again, from another seed and with twice the effort. In r²SCAN+rVV10, 76 bound states moved by 0.06 eV on average (5% of the binding), and three were lower by 0.2 to 0.9 eV. 126 reactions' tops moved by 0.15 eV (13% of their mean distance from the gas's level): 12 were lower by 0.2 to 1.3 eV, and 14 higher by 0.2 to 1.0. So the fastest rate at 250 °C moved over a hundredfold on 17 of 75 faces. Both searches share their potentials and their rules for sites, and can miss the same path.", "Outside the rates, energies are electronic ones, extrapolated to no smearing, with no zero-point, thermal or entropy terms and no spin–orbit coupling. They hold for this slab and coverage, and the slab's size wasn't varied for this case.", "These are calculated steps on ideal slabs, and no forecast of whether or where a film grows, even where the methods agree. A rule that we built on such steps called 22 of 50 published cases of selective deposition rightly (44%), where always saying “no selectivity” gets 25.", "The SiO₂ slab isn't in its lowest form. The values here count from the slab as it was prepared, unless they say otherwise."], "doubts": ["This is one patch of 1.5 nm² of one glass, whose sites differ from each other and from other patches'. It has strained small rings, and hollows about 5 Å deep."], "on_the_full_layer": {"the_layer_alone": {"room_above_the_roomiest_site_Å": 4.0, "gap_eV": {"r²SCAN+rVV10": 4.88, "HSE06-D3(BJ)": 5.75}, "band_edges_from_the_vacuum_eV": {"r²SCAN+rVV10": {"highest_filled": -6.37, "lowest_empty": -1.49}, "HSE06-D3(BJ)": {"highest_filled": -6.97, "lowest_empty": -1.22}}, "dipole_e_Å": -0.16}, "binding": {"value": {"quantity": "adsorption energy of the whole precursor, which is negative where it binds", "eV": {"r²SCAN+rVV10": -0.71, "HSE06-D3(BJ)": -0.86, "optB88-vdW": -0.95, "rev-vdW-DF2": -0.65, "r²SCAN+rVV10 on a finer k-mesh": -0.71}, "agreement": "The slab's 4 methods with dispersion agree on the sign, and span 0.30 eV, or 42% of r²SCAN+rVV10's value."}, "held_by": "no bond or hydrogen bond, going by distances", "shortest_distances_Å": {"its Cl to an inhibitor's H": 2.81}, "height_of_its_Mo_above_the_undisturbed_layer's_highest_heavy_atom_Å": 0.0, "bader_charge_of_the_bound_molecule_e": -0.04}, "reactions": [{"sort": "exchange of its Cl with the face's O–H", "equation": "O–H* + MoCl₅ → O–MoCl₄* + HCl"}, {"sort": "an attack across the Si–O bond that anchors the inhibitor", "equation": "O–[C₆H₁₅Si]* + MoCl₅ → O–MoCl₄* + [C₆H₁₅Si]Cl"}], "not_searched": ["The clean face's reaction MoCl₅ → MoCl₄* + Cl* wasn't searched here."], "rates": {"celsius": [250, 400, 550], "gas_pressure_Pa": 10, "log10_collisions_with_a_site_per_second": [4.1, 4.1, 4.0], "the_whole_molecule": {"vibrations": "estimated", "entropy_of_adsorption_J_per_mol_K_at_400_C_and_1_bar": -166, "desorption": {"log10_prefactor_per_second_at_400_C": 16.5, "arrhenius_activation_energy_eV_at_400_C": {"r²SCAN+rVV10": 0.56, "rev-vdW-DF2": 0.51, "optB88-vdW": 0.81, "HSE06-D3(BJ)": 0.71}, "log10_rate_constant_per_second": {"r²SCAN+rVV10": [11.1, 12.3, 13.1], "rev-vdW-DF2": [11.6, 12.7, "at once"], "optB88-vdW": [8.7, 10.5, 11.6], "HSE06-D3(BJ)": [9.6, 11.2, 12.2], "spread": [2.9, 2.2, null]}}, "log10_share_of_sites_taken_if_it_did_not_react": {"r²SCAN+rVV10": [-7.0, -8.2, -9.0], "rev-vdW-DF2": [-7.5, -8.6, -9.4], "optB88-vdW": [-4.6, -6.4, -7.5], "HSE06-D3(BJ)": [-5.5, -7.1, -8.1], "spread": [2.9, 2.2, 1.9]}}, "reactions": [{"equation": "O–H* + MoCl₅ → O–MoCl₄* + HCl"}, {"equation": "O–[C₆H₁₅Si]* + MoCl₅ → O–MoCl₄* + [C₆H₁₅Si]Cl, where the inhibitor's group is in square brackets", "vibrations": "estimated", "over_its_transition_state_from_the_bound_molecule": {"log10_prefactor_per_second_at_400_C": 11.4, "log10_rate_constant_per_second": {"r²SCAN+rVV10": [-18.3, -11.7, -7.5], "rev-vdW-DF2": [-18.3, -11.7, -7.5], "optB88-vdW": [-18.1, -11.5, -7.4], "HSE06-D3(BJ)": [-19.4, -12.6, -8.2], "spread": [1.3, 1.1, 0.8]}}, "log10_rate_per_site_per_second_if_it_were_the_only_reaction": {"r²SCAN+rVV10": [-25.3, -20.0, -16.6], "rev-vdW-DF2": [-25.7, -20.3, -16.8], "optB88-vdW": [-22.7, -17.9, -14.9], "HSE06-D3(BJ)": [-24.9, -19.7, -16.3], "spread": [3.0, 2.4, 1.9]}}]}}, "on_the_layer_with_one_molecule_missing": {"the_layer_alone": {"room_above_the_roomiest_site_Å": 4.5, "gap_eV": {"r²SCAN+rVV10": 4.8, "HSE06-D3(BJ)": 5.66}, "band_edges_from_the_vacuum_eV": {"r²SCAN+rVV10": {"highest_filled": -6.42, "lowest_empty": -1.62}, "HSE06-D3(BJ)": {"highest_filled": -7.03, "lowest_empty": -1.37}}, "dipole_e_Å": -0.25}, "binding": {"value": {"quantity": "adsorption energy of the whole precursor, which is negative where it binds", "eV": {"r²SCAN+rVV10": -0.78, "HSE06-D3(BJ)": -0.87, "optB88-vdW": -0.93, "rev-vdW-DF2": -0.6, "r²SCAN+rVV10 on a finer k-mesh": -0.78}, "agreement": "The slab's 4 methods with dispersion agree on the sign, and span 0.33 eV, or 42% of r²SCAN+rVV10's value."}, "held_by": "bonding of its Mo to the face's O and hydrogen bonding of its Cl to the face's H", "shortest_distances_Å": {"its Cl to the face's H": 2.56, "its Mo to the face's O": 2.24}, "height_of_its_Mo_above_the_undisturbed_layer's_highest_heavy_atom_Å": -1.8, "bader_charge_of_the_bound_molecule_e": -0.08}, "reactions": [{"sort": "exchange of its Cl with the face's O–H", "equation": "O–H* + MoCl₅ → O–MoCl₄* + HCl", "outcome": "DFT converged a saddle, which in the learned potential leads from the whole precursor to the products. On the way in between the inhibitors, the potential found no hump that lay above both its own top of the reaction and a level 1.1 eV under the gas.", "values": [{"quantity": "energy of the saddle, from the layer and the gas apart", "eV": {"r²SCAN+rVV10": 0.12, "HSE06-D3(BJ)": 0.06, "optB88-vdW": -0.05, "rev-vdW-DF2": 0.27, "r²SCAN+rVV10 on a finer k-mesh": 0.12}, "agreement": "The slab's 4 methods with dispersion disagree on the sign, and span 0.32 eV, or 267% of r²SCAN+rVV10's value."}, {"quantity": "barrier, from the bound precursor to the saddle", "eV": {"r²SCAN+rVV10": 0.9, "HSE06-D3(BJ)": 0.93, "optB88-vdW": 0.88, "rev-vdW-DF2": 0.86, "r²SCAN+rVV10 on a finer k-mesh": 0.9}, "agreement": "The slab's 4 methods with dispersion span 0.07 eV, or 8% of r²SCAN+rVV10's value."}, {"quantity": "that top less the same reaction's on the clean face, each from its own reactants apart, in its own cell and at its own best site, which needn't be the same one", "eV": {"r²SCAN+rVV10": 0.54, "HSE06-D3(BJ)": 0.57, "optB88-vdW": 0.57, "rev-vdW-DF2": 0.58}, "agreement": "The slab's 4 methods with dispersion agree on the sign, and span 0.04 eV, or 7% of r²SCAN+rVV10's value."}, {"quantity": "reaction energy with all the products on the surface, from the layer and the gas apart", "eV": {"r²SCAN+rVV10": -0.48, "HSE06-D3(BJ)": -0.56, "optB88-vdW": -0.62, "rev-vdW-DF2": -0.29, "r²SCAN+rVV10 on a finer k-mesh": -0.48}, "agreement": "The slab's 4 methods with dispersion agree on the sign, and span 0.33 eV, or 69% of r²SCAN+rVV10's value."}, {"quantity": "reaction energy with its last product in the gas, from the layer and the gas apart", "eV": {"r²SCAN+rVV10": 0.11, "HSE06-D3(BJ)": -0.1, "optB88-vdW": -0.04, "rev-vdW-DF2": 0.19, "r²SCAN+rVV10 on a finer k-mesh": 0.11}, "agreement": "The slab's 4 methods with dispersion disagree on the sign, and span 0.29 eV, or 264% of r²SCAN+rVV10's value."}], "states": [{"state": "the reaction's top", "energy_eV": 0.12, "lengths_Å": {"H99–Cl146": 1.48, "Mo144–O98": 2.01, "O98–H99": 1.32, "Mo144–Cl146": 2.61}, "height_of_its_Mo_above_the_undisturbed_layer's_highest_heavy_atom_Å": -2.0, "bonded_neighbours_Å": {"O98": "Si79 1.64, Mo144 2.01", "H99": "Cl146 1.48", "Mo144": "O98 2.01, Cl145 2.23, Cl147 2.25, Cl149 2.31, Cl148 2.32, Cl146 2.61", "Cl146": "H99 1.48, Mo144 2.61"}, "bader_charges_e": {"O98": -1.39, "H99": 0.54, "Mo144": 2.2, "Cl146": -0.49}, "moments_muB": {"cell": 1.0, "Mo144": 0.79}, "gap_eV": {"r²SCAN+rVV10": 0.56, "HSE06-D3(BJ)": 1.53}, "dipole_e_Å": -0.37}, {"state": "the products on the surface", "energy_eV": -0.48, "lengths_Å": {"H99–Cl146": 1.38, "Mo144–O98": 1.87, "O98–H99": 2.55, "Mo144–Cl146": 2.65}, "height_of_its_Mo_above_the_undisturbed_layer's_highest_heavy_atom_Å": -2.1, "bonded_neighbours_Å": {"O98": "Si79 1.62, Mo144 1.87", "H99": "Cl146 1.38", "Mo144": "O98 1.87, Cl147 2.26, Cl145 2.27, Cl148 2.33, Cl149 2.34, Cl146 2.65", "Cl146": "H99 1.38, Mo144 2.65"}, "bader_charges_e": {"O98": -1.33, "H99": 0.48, "Mo144": 2.25, "Cl146": -0.44}, "moments_muB": {"cell": 1.0, "Mo144": 0.78}, "gap_eV": {"r²SCAN+rVV10": 0.76, "HSE06-D3(BJ)": 1.94}, "dipole_e_Å": -0.64}, {"state": "the surface without what leaves", "energy_eV": 0.11, "lengths_Å": {"Mo144–O98": 1.81}, "height_of_its_Mo_above_the_undisturbed_layer's_highest_heavy_atom_Å": -1.9, "bonded_neighbours_Å": {"O98": "Si79 1.67, Mo144 1.81", "Mo144": "O98 1.81, Cl149 2.26, Cl148 2.26, Cl145 2.30, Cl147 2.32"}, "bader_charges_e": {"O98": -1.24, "Mo144": 2.21}, "moments_muB": {"cell": 1.0, "Mo144": 0.78}, "gap_eV": {"r²SCAN+rVV10": 0.96, "HSE06-D3(BJ)": 2.06}, "dipole_e_Å": -0.53}], "positions_Å": {"the reaction's top": "Si79 11.17 6.64 14.81; O98 11.37 5.45 15.93; H99 10.50 4.60 16.45; Mo144 12.51 5.20 17.57; Cl145 12.99 4.30 19.54; Cl146 10.35 3.73 17.64; Cl147 14.26 6.58 17.24; Cl148 13.54 3.53 16.34; Cl149 11.30 6.94 18.50"}}, {"sort": "an attack across the Si–O bond that anchors the inhibitor", "equation": "O–[C₆H₁₅Si]* + MoCl₅ → O–MoCl₄* + [C₆H₁₅Si]Cl", "outcome": "DFT converged a saddle, which in the learned potential leads from the whole precursor to the products. On the way in between the inhibitors, the potential found no hump that lay above both its own top of the reaction and a level 1.1 eV under the gas.", "values": [{"quantity": "energy of the saddle, from the layer and the gas apart", "eV": {"r²SCAN+rVV10": 1.08, "HSE06-D3(BJ)": 1.09, "optB88-vdW": 0.78, "rev-vdW-DF2": 1.16, "r²SCAN+rVV10 on a finer k-mesh": 1.08}, "agreement": "The slab's 4 methods with dispersion agree on the sign, and span 0.38 eV, or 35% of r²SCAN+rVV10's value."}, {"quantity": "barrier, from the bound precursor to the saddle", "eV": {"r²SCAN+rVV10": 1.86, "HSE06-D3(BJ)": 1.96, "optB88-vdW": 1.71, "rev-vdW-DF2": 1.75, "r²SCAN+rVV10 on a finer k-mesh": 1.86}, "agreement": "The slab's 4 methods with dispersion span 0.25 eV, or 13% of r²SCAN+rVV10's value."}, {"quantity": "reaction energy with all the products on the surface, from the layer and the gas apart", "eV": {"r²SCAN+rVV10": -0.46, "HSE06-D3(BJ)": -0.6, "optB88-vdW": -0.67, "rev-vdW-DF2": -0.35, "r²SCAN+rVV10 on a finer k-mesh": -0.46}, "agreement": "The slab's 4 methods with dispersion agree on the sign, and span 0.32 eV, or 70% of r²SCAN+rVV10's value."}, {"quantity": "reaction energy with its last product in the gas, from the layer and the gas apart", "eV": {"r²SCAN+rVV10": 0.25, "HSE06-D3(BJ)": 0.13, "optB88-vdW": 0.36, "rev-vdW-DF2": 0.27, "r²SCAN+rVV10 on a finer k-mesh": 0.25}, "agreement": "The slab's 4 methods with dispersion agree on the sign, and span 0.23 eV, or 92% of r²SCAN+rVV10's value."}], "states": [{"state": "the reaction's top", "energy_eV": 1.08, "lengths_Å": {"Si122–Cl145": 3.25, "Mo144–O97": 2.06, "Si122–O97": 2.5, "Mo144–Cl145": 2.39}, "height_of_its_Mo_above_the_undisturbed_layer's_highest_heavy_atom_Å": -1.4, "bonded_neighbours_Å": {"O97": "Si74 1.64, Mo144 2.06", "Si122": "C127 1.84, C123 1.85, C132 1.89", "Mo144": "O97 2.06, Cl147 2.28, Cl146 2.29, Cl149 2.30, Cl148 2.31, Cl145 2.39", "Cl145": "Mo144 2.39"}, "bader_charges_e": {"O97": -1.45, "Si122": 2.72, "Mo144": 2.22, "Cl145": -0.55}, "moments_muB": {"cell": 1.0, "Mo144": 0.81}, "gap_eV": {"r²SCAN+rVV10": 0.52, "HSE06-D3(BJ)": 1.67}, "dipole_e_Å": -0.75}, {"state": "the products on the surface", "energy_eV": -0.46, "lengths_Å": {"Si122–Cl145": 2.17, "Mo144–O97": 1.84, "Si122–O97": 4.49, "Mo144–Cl145": 2.7}, "height_of_its_Mo_above_the_undisturbed_layer's_highest_heavy_atom_Å": -1.5, "bonded_neighbours_Å": {"O97": "Si74 1.64, Mo144 1.84", "Si122": "C127 1.85, C123 1.85, C132 1.88, Cl145 2.17", "Mo144": "O97 1.84, Cl146 2.25, Cl147 2.28, Cl148 2.31, Cl149 2.39, Cl145 2.70", "Cl145": "Si122 2.17, Mo144 2.70"}, "bader_charges_e": {"O97": -1.29, "Si122": 2.89, "Mo144": 2.26, "Cl145": -0.73}, "moments_muB": {"cell": 1.0, "Mo144": 0.78}, "gap_eV": {"r²SCAN+rVV10": 0.89, "HSE06-D3(BJ)": 2.04}, "dipole_e_Å": -0.55}, {"state": "the surface without what leaves", "energy_eV": 0.25, "lengths_Å": {"Mo144–O97": 1.81}, "height_of_its_Mo_above_the_undisturbed_layer's_highest_heavy_atom_Å": -1.6, "bonded_neighbours_Å": {"O97": "Si74 1.66, Mo144 1.81", "Mo144": "O97 1.81, Cl146 2.24, Cl147 2.25, Cl148 2.31, Cl149 2.34"}, "bader_charges_e": {"O97": -1.25, "Mo144": 2.22}, "moments_muB": {"cell": 1.0, "Mo144": 0.78}, "gap_eV": {"r²SCAN+rVV10": 0.79, "HSE06-D3(BJ)": 1.71}, "dipole_e_Å": -0.56}]}], "not_searched": ["The clean face's reaction MoCl₅ → MoCl₄* + Cl* wasn't searched here."], "rates": {"celsius": [250, 400, 550], "gas_pressure_Pa": 10, "log10_collisions_with_a_site_per_second": [4.1, 4.1, 4.0], "the_whole_molecule": {"vibrations": "estimated", "entropy_of_adsorption_J_per_mol_K_at_400_C_and_1_bar": -190, "desorption": {"log10_prefactor_per_second_at_400_C": 17.8, "arrhenius_activation_energy_eV_at_400_C": {"r²SCAN+rVV10": 0.77, "optB88-vdW": 0.93, "HSE06-D3(BJ)": 0.87}, "log10_rate_constant_per_second": {"r²SCAN+rVV10": [10.3, 12.0, 13.1], "rev-vdW-DF2": [12.1, "at once", "at once"], "optB88-vdW": [8.8, 10.9, 12.1], "HSE06-D3(BJ)": [9.4, 11.3, 12.5], "spread": [3.3, null, null]}}, "log10_share_of_sites_taken_if_it_did_not_react": {"r²SCAN+rVV10": [-6.2, -7.9, -9.0], "rev-vdW-DF2": [-7.9, -9.3, -10.1], "optB88-vdW": [-4.7, -6.8, -8.1], "HSE06-D3(BJ)": [-5.3, -7.2, -8.4], "spread": [3.2, 2.5, 2.0]}}, "reactions": [{"equation": "O–H* + MoCl₅ → O–MoCl₄* + HCl", "vibrations": "calculated and from the clean face and estimated", "over_its_transition_state_from_the_bound_molecule": {"log10_prefactor_per_second_at_400_C": 13.2, "arrhenius_activation_energy_eV_at_400_C": {"r²SCAN+rVV10": 0.9, "rev-vdW-DF2": 0.87, "optB88-vdW": 0.88, "HSE06-D3(BJ)": 0.94}, "log10_rate_constant_per_second": {"r²SCAN+rVV10": [4.5, 6.4, 7.7], "rev-vdW-DF2": [4.9, 6.7, 7.9], "optB88-vdW": [4.7, 6.6, 7.8], "HSE06-D3(BJ)": [4.2, 6.2, 7.5], "spread": [0.7, 0.5, 0.4]}}, "log10_reverse_rate_constant_per_second": {"r²SCAN+rVV10": [5.8, 6.9, 7.7], "rev-vdW-DF2": [6.2, 7.2, 7.9], "optB88-vdW": [6.0, 7.1, 7.8], "HSE06-D3(BJ)": [5.6, 6.8, 7.6], "spread": [0.6, 0.4, 0.3]}, "desorption_of_its_by_product": {"log10_prefactor_per_second_at_400_C": 14.3, "arrhenius_activation_energy_eV_at_400_C": {"r²SCAN+rVV10": 0.48, "rev-vdW-DF2": 0.37, "optB88-vdW": 0.47, "HSE06-D3(BJ)": 0.35}, "log10_rate_constant_per_second": {"r²SCAN+rVV10": [9.7, 10.8, 11.4], "rev-vdW-DF2": [10.7, 11.6, 12.0], "optB88-vdW": [9.8, 10.8, 11.4], "HSE06-D3(BJ)": [10.9, 11.7, 12.2], "spread": [1.2, 0.9, 0.8]}}, "log10_chance_that_a_colliding_molecule_reacts_before_it_leaves": {"r²SCAN+rVV10": [-5.8, -5.6, -5.4], "rev-vdW-DF2": [-7.2, -6.6, -6.2], "optB88-vdW": [-4.1, -4.3, -4.3], "HSE06-D3(BJ)": [-5.2, -5.1, -5.0], "spread": [3.1, 2.3, 1.9]}, "log10_rate_per_site_per_second_if_it_were_the_only_reaction": {"r²SCAN+rVV10": [-1.7, -1.5, -1.3], "rev-vdW-DF2": [-3.0, -2.6, -2.2], "optB88-vdW": [0.0, -0.2, -0.3], "HSE06-D3(BJ)": [-1.0, -1.0, -0.9], "spread": [3.0, 2.4, 1.9]}}, {"equation": "O–[C₆H₁₅Si]* + MoCl₅ → O–MoCl₄* + [C₆H₁₅Si]Cl, where the inhibitor's group is in square brackets", "vibrations": "estimated", "over_its_transition_state_from_the_bound_molecule": {"log10_prefactor_per_second_at_400_C": 13.2, "log10_rate_constant_per_second": {"r²SCAN+rVV10": [-5.3, -1.2, 1.5], "rev-vdW-DF2": [-4.2, -0.3, 2.1], "optB88-vdW": [-3.9, -0.1, 2.4], "HSE06-D3(BJ)": [-6.2, -1.9, 0.9], "spread": [2.3, 1.8, 1.5]}}, "log10_rate_per_site_per_second_if_it_were_the_only_reaction": {"r²SCAN+rVV10": [-11.4, -9.1, -7.5], "rev-vdW-DF2": [-12.1, -9.6, -8.0], "optB88-vdW": [-8.6, -6.8, -5.7], "HSE06-D3(BJ)": [-11.5, -9.1, -7.6], "spread": [3.5, 2.8, 2.3]}}]}}, "run_times": ["annealing of the layer with the learned potential PET-MAD and D3(BJ), 2 runs (143 to 164 atoms): 530 to 582 s each on 16 vCPUs (AMD EPYC).", "search for the precursor's poses on the layer with the learned potential PET-MAD and D3(BJ), 2 runs (149 to 170 atoms): 853 to 1,104 s each on 16 vCPUs (AMD EPYC).", "search for the precursor's reaction in the layer with the learned potential PET-MAD and D3(BJ), 4 runs (149 to 170 atoms): 3,344 to 3,903 s each on 16 vCPUs (AMD EPYC).", "r²SCAN+rVV10 relaxation of a molecule in the DFT code, with the learned potential PET-MAD choosing the steps, 4 runs (2 to 23 atoms): 15 to 499 s each on 8 vCPUs (AMD EPYC, Intel Xeon).", "r²SCAN+rVV10 single point of a molecule in the DFT code, with a search for lower electronic states, 8 runs (2 to 23 atoms): 16 to 272 s each on 8 vCPUs (AMD EPYC, Intel Xeon).", "r²SCAN+rVV10 relaxation, with the learned potential PET-MAD choosing the steps, 20 runs (126 to 170 atoms): 25 to 725 s each on 16 vCPUs (AMD EPYC, Intel Xeon).", "anneals by molecular dynamics, and relaxations with a learned potential, and not DFT, 6 runs (149 to 170 atoms): 148 to 227 s each on one shared H100.", "r²SCAN+rVV10 single point, with a search for lower electronic states, 18 runs (126 to 170 atoms): 53 to 664 s each on 16 vCPUs (AMD EPYC, Intel Xeon).", "r²SCAN+rVV10 search for a saddle in the DFT code, with the learned potential PET-MAD choosing the steps, 4 runs (149 to 170 atoms): 358 to 1,289 s each on 16 vCPUs (AMD EPYC, Intel Xeon).", "rev-vdW-DF2 single point, with a search for lower electronic states, 2 runs (143 to 164 atoms): 39 to 49 s each on 16 vCPUs (AMD EPYC).", "optB88-vdW single point, with a search for lower electronic states, 2 runs (143 to 164 atoms): 88 to 118 s each on 16 vCPUs (Intel Xeon).", "HSE06-D3(BJ) single point, with a search for lower electronic states, 2 runs (143 to 164 atoms): 271 to 638 s each on 16 vCPUs (AMD EPYC, Intel Xeon).", "rev-vdW-DF2 single point of a molecule in the DFT code, with a search for lower electronic states, 4 runs (2 to 23 atoms): 15 to 47 s each on 8 vCPUs (AMD EPYC).", "optB88-vdW single point of a molecule in the DFT code, with a search for lower electronic states, 4 runs (2 to 23 atoms): 11 to 104 s each on 8 vCPUs (AMD EPYC).", "HSE06-D3(BJ) single point of a molecule in the DFT code, with a search for lower electronic states (6 atoms): 16 s on one H200.", "HSE06-D3(BJ) single point of a molecule in the DFT code, with a search for lower electronic states (2 atoms): 14 s on 8 vCPUs (AMD EPYC).", "HSE06-D3(BJ) single point of a molecule in the DFT code, with a search for lower electronic states, 2 runs (23 atoms): 36 to 89 s each on 16 vCPUs (AMD EPYC, Intel Xeon).", "rev-vdW-DF2 single points on 7 structures in the DFT code, with a search for lower electronic states, 2 runs (149 to 170 atoms): 549 to 604 s each on 16 vCPUs (AMD EPYC).", "optB88-vdW single points on 7 structures in the DFT code, with a search for lower electronic states, 2 runs (149 to 170 atoms): 994 to 2,152 s each on 16 vCPUs (AMD EPYC, Intel Xeon).", "HSE06-D3(BJ) single points on 7 structures in the DFT code, with a search for lower electronic states, 2 runs (149 to 170 atoms): 6,530 to 7,983 s each on 16 vCPUs (Intel Xeon).", "r²SCAN+rVV10 single points on 7 structures in the DFT code, with a search for lower electronic states, 2 runs (149 to 170 atoms): 2,387 to 6,061 s each on 16 vCPUs (AMD EPYC, Intel Xeon).", "r²SCAN+rVV10 force constants by finite differences in the DFT code, 4 runs (143 to 170 atoms): 163 to 6,149 s each on 16 vCPUs (AMD EPYC, Intel Xeon).", "r²SCAN+rVV10 force constants by finite differences in the DFT code (6 atoms): 446 s on 8 vCPUs (AMD EPYC)."]}